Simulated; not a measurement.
{"formula": "LiSc2Br6", "space_group": "C2/c", "property": "refractive index and optical absorption", "method": {"name": "r²SCAN+rVV10 by independent particles, moved to HSE06's gap, without excitons, local fields, phonons or spin–orbit coupling", "program": "dft", "known_error": "We have no test on magnets, and in our tests on 54 other crystals with direct gaps over 1.2 eV, it missed the refractive index measured below the gap by 3% on average."}, "notes": ["The onsets share the error of HSE06's gap. We have no test on such magnets, and in our tests on 44 magnetic insulators of 3d metals HSE06 missed the measured gap by 0.7 eV on average.", "Coordinates of k are in the reciprocal axes of the conventional cell.", "The remaining notes are on the crystal's structure and ground state.", "Without a U, the gap in r²SCAN+rVV10 of a compound with moments on an open d shell can be several times too narrow.", "r²SCAN+rVV10 can choose the wrong magnetic order, or give one to a crystal that really has none."], "caution": "Some of these results are doubtful; see the notes after them.", "values": {"refractive_index_at_long_wavelengths": 2.12, "electronic_permittivity": 4.52, "refractive_index_at_589_nm": 2.54, "refractive_index_at_589_nm_by_polarisation": {"at 31° from a": 1.67, "at 42° from c": 1.93, "along b": 4.03}, "birefringence_at_long_wavelengths": 0.415, "birefringence_at_589_nm": 2.363, "abbe_number": null, "onset_of_direct_absorption_at_1_per_μm_eV": 1.66, "onset_above_band_gap_eV": 0.21, "onset_of_direct_absorption_at_10_per_μm_eV": 1.9, "direct_absorption_at_589_nm_per_μm": 24, "efficiency_of_an_ideal_solar_cell_0.5_μm_thick_by_direct_absorption_percent": 22.7}, "structure": {"cell": {"a": 13.034, "b": 11.365, "c": 6.686, "beta": 100.97}, "sites": [["Li", "4e", 0, 0.085, 0.25], ["Sc", "8f", 0.2448, 0.4016, 0.9894], ["Br", "8f", 0.117, 0.2493, 0.1125], ["Br", "8f", 0.1273, 0.0753, 0.6322], ["Br", "8f", 0.1347, 0.4207, 0.6225]], "relaxed_in": "r²SCAN+rVV10", "starting_structure": "a calculated one from the Alexandria database"}, "ground_state": {"method": "r²SCAN+rVV10", "program": "dft", "energy_above_hull_meV_per_atom": 18, "magnetic_order": "antiferromagnetic"}, "notes_on_the_results": {"notes": ["Every transition is moved up by 0.77 eV, which makes the least direct gap 1.46 eV, as in HSE06. That is also its band gap, to within 0.02 eV.", "The transition across r²SCAN+rVV10's least direct gap, at the zone-boundary point k = (0.5, 0.5, −0.5), is forbidden or nearly so: its Kane energy 2|p|²/m is under 0.01 eV. No transition at that point up to 3.0 eV higher has a mean Kane energy of 1 eV.", "Some polarisation reaches 1 per μm at 1.60 eV, and at 1.82 eV all of them do, a spread of 0.22 eV. The first polarisation lies along b and the last at 41° from a, 90° apart.", "Up to 8 eV, the mean ε₂, smoothed by 0.1 eV, has peaks of 6.0 at 2.1 eV, 0.14 at 3.3 eV, 4.2 at 5.6 eV and 4.0 at 6.9 eV.", "Light of 589 nm lies above the direct gap, so the index there is the real part of a complex one, which we haven't tested and which can change fast with the wavelength. The mean index doesn't rise from 656 nm to 486, where it is 3.00 and 1.35, so it has no Abbe number.", "The mean indices, the absorption, its onsets and the efficiency are from n and k averaged over the three principal polarisations, whose permittivities are the eigenvalues of the complex tensor. The electronic permittivity is the mean of those eigenvalues in the static limit, and so needn't be the mean index squared. At 589 nm the three polarisations have indices of 1.67, 1.93 and 4.03, and coefficients 4πk/λ of 3.7, 1.3 and 68 per μm. The onsets that are given for single polarisations are for linear ones, which needn't be these. Where the polarisations differ much, a real film or powder can be far from their mean, depending on its grains' size and orientation.", "Sunlight (AM1.5G) offers 30.8 mA/cm² above the band gap of 1.45 eV, of which a film 500 nm thick on a mirror, with no reflection at its front, absorbs 21.5. With only the radiative loss of a perfect absorber with that gap, a film's efficiency would be 22.7%. That is as uncertain as the absorption near the edge.", "At photon energies where a polarisation has a negative ε₁ and an ε₂ under 0.05, it reflects light and hardly absorbs it, so its k counts as zero in the absorption, the onsets and the efficiency.", "The shift exceeds the gap that it corrects, so the strength of the absorption near the edge is uncertain. Where that absorption is strong, the index is uncertain too, even at long wavelengths. In a magnet one shift for all transitions is crude, and those within an ion's own shell, which colour many such crystals, are missing."]}, "run_times": {"this_property": ["HSE06 single point with band energies (18 atoms, 18 k-points, bands at 6 k-points, spin-polarised): 47 s on 16 vCPUs (Intel Xeon).", "r²SCAN+rVV10 single point with independent-particle optics (18 atoms, 90 k-points, 174 bands, k·p interpolation between the k-points, spin-polarised): 2.2 min on 16 vCPUs (Intel Xeon).", "r²SCAN+rVV10 single point with independent-particle optics (18 atoms, 90 k-points, 1 k-point for the optics, 48 empty bands, spin-polarised): 64 s on 16 vCPUs (Intel Xeon).", "Together these used 65 vCPU-minutes."]}}